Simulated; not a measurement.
{"formula": "ZrTi2N4", "space_group": "Cmcm", "property": "phonon spectrum", "method": {"name": "harmonic phonons by finite displacements in r²SCAN", "program": "Our DFT code for the forces and phonopy 4.13 for the interpolation, with our own scripts for the force constants and sums", "known_error": "In our tests of r²SCAN, 11 of 136 crystals with a measured structure had an imaginary mode, and in 7 crystals whose lowest mode was at 20i to 73i cm⁻¹, VASP's lay within 9 cm⁻¹ of it."}, "notes": ["The force constants are from frozen waves at 12 distinct wavevectors, on a superlattice that is at least 11 Å across. The softest waves were calculated again with more k-points.", "The electrons are smeared by 0.15 eV, which weakens any anomaly that comes from the Fermi surface.", "The zone's boundary is listed only where a wave doubles the cell.", "In a metal an imaginary mode can depend on the functional: in our test on a compound without moments, one of about 70i cm⁻¹ in r²SCAN was a real 75 in PBEsol.", "The k-points can move a metal's low modes far: in our tests a denser mesh raised one by half in one metal, and made a large imaginary one real in another.", "The dispersion's lines are in the reciprocal axes of the conventional cell, and run from Γ up to the wave that doubles the primitive cell. A point with * is interpolated, which is least sure for the lowest branches, and can make a real mode imaginary.", "A negative frequency is an imaginary one.", "Wavevectors q are in the reciprocal axes of the conventional cell. After ≡ comes the shortest equivalent one."], "caution": "Some of these results are doubtful; see the notes after them.", "structure": {"cell": {"a": 2.979, "b": 9.775, "c": 9.973}, "sites": [["Zr", "4c", 0, 0.1143, 0.25], ["Ti", "8f", 0, 0.3679, 0.0696], ["N", "4a", 0, 0, 0], ["N", "4c", 0, 0.4573, 0.25], ["N", "8f", 0, 0.2681, 0.6177]], "relaxed_in": "r²SCAN", "starting_structure": "a calculated one from the Alexandria database"}, "values": {"has_imaginary_modes": true, "most_imaginary_frequency_cm-1": -34, "most_imaginary_at": "q = (1, 0, 0) ≡ (0, 1, 0)", "highest_frequency_cm-1": 745, "optical_frequencies_at_gamma_cm-1": [61, 83, 92, 97, 98, 135, 164, 192, 220, 246, 247, 271, 274, 280, 291, 306, 323, 406, 424, 431, 440, 445, 457, 462, 471, 474, 480, 496, 501, 508, 562, 567, 569, 586, 660, 707, 708, 721, 726], "frequencies_at_zone_boundary_cm-1": {"q = (1, 0, 0) ≡ (0, 1, 0)": [-34, 21, 93, 94, 113, 116, 134, 136, 139, 145, 178, 183, 258, 266, 306, 310, 353, 363, 381, 383, 387, 390, 392, 402, 421, 432, 448, 451, 470, 475, 504, 504, 514, 526, 560, 570, 652, 681, 700, 701, 733, 745], "q = (1, 0, 1/2) ≡ (0, 1, 1/2)": [-17, -17, 95, 95, 118, 118, 131, 131, 139, 139, 183, 183, 273, 273, 305, 305, 358, 358, 386, 386, 389, 389, 390, 390, 415, 415, 449, 449, 487, 487, 509, 509, 519, 519, 559, 559, 665, 665, 707, 707, 740, 740], "q = (0, 0, 1/2)": [62, 62, 80, 80, 84, 84, 113, 113, 135, 135, 168, 168, 273, 273, 278, 278, 289, 289, 309, 309, 430, 430, 442, 442, 443, 443, 476, 476, 489, 489, 505, 505, 547, 547, 566, 566, 610, 610, 703, 703, 727, 727], "q = (1/2, 1/2, 1/2)": [103, 103, 156, 156, 180, 180, 197, 197, 243, 243, 259, 259, 341, 341, 348, 348, 358, 358, 434, 434, 453, 453, 455, 455, 476, 476, 514, 514, 526, 526, 546, 546, 549, 549, 604, 604, 606, 606, 666, 666, 718, 718], "q = (1/2, 1/2, 0)": [116, 116, 128, 138, 168, 192, 214, 217, 224, 252, 253, 263, 331, 335, 347, 351, 360, 368, 424, 445, 445, 446, 448, 455, 470, 491, 508, 508, 516, 530, 548, 551, 558, 559, 597, 600, 604, 615, 660, 671, 712, 722]}, "dispersion_cm-1": {"(ζ, 0, 0)": {"ζ = 0": [0, 0, 0, 61, 83, 92, 97, 98, 135, 164, 192, 220, 246, 247, 271, 274, 280, 291, 306, 323, 406, 424, 431, 440, 445, 457, 462, 471, 474, 480, 496, 501, 508, 562, 567, 569, 586, 660, 707, 708, 721, 726], "ζ = 1/2": [80, 113, 156, 164, 182, 189, 196, 198, 251, 253, 256, 274, 286, 335, 337, 352, 362, 413, 413, 434, 441, 442, 458, 461, 471, 486, 503, 505, 518, 536, 541, 545, 555, 577, 585, 592, 611, 614, 662, 678, 710, 722], "ζ = 1": [-34, 21, 93, 94, 113, 116, 134, 136, 139, 145, 178, 183, 258, 266, 306, 310, 353, 363, 381, 383, 387, 390, 392, 402, 421, 432, 448, 451, 470, 475, 504, 504, 514, 526, 560, 570, 652, 681, 700, 701, 733, 745]}, "(0, ζ, 0)": {"ζ = 0": [0, 0, 0, 61, 83, 92, 97, 98, 135, 164, 192, 220, 246, 247, 271, 274, 280, 291, 306, 323, 406, 424, 431, 440, 445, 457, 462, 471, 474, 480, 496, 501, 508, 562, 567, 569, 586, 660, 707, 708, 721, 726], "ζ = 1/2": [27, 49, 88, 88, 90, 122, 128, 128, 137, 144, 158, 200, 222, 259, 302, 304, 309, 309, 365, 394, 401, 412, 423, 431, 433, 446, 456, 458, 465, 499, 505, 514, 528, 549, 555, 563, 580, 673, 702, 710, 727, 738], "ζ = 1": [-34, 21, 93, 94, 113, 116, 134, 136, 139, 145, 178, 183, 258, 266, 306, 310, 353, 363, 381, 383, 387, 390, 392, 402, 421, 432, 448, 451, 470, 475, 504, 504, 514, 526, 560, 570, 652, 681, 700, 701, 733, 745]}, "(0, 0, ζ)": {"ζ = 0": [0, 0, 0, 61, 83, 92, 97, 98, 135, 164, 192, 220, 246, 247, 271, 274, 280, 291, 306, 323, 406, 424, 431, 440, 445, 457, 462, 471, 474, 480, 496, 501, 508, 562, 567, 569, 586, 660, 707, 708, 721, 726], "ζ = 1/4*": [39, 45, 62, 69, 81, 94, 95, 102, 128, 160, 180, 194, 262, 270, 272, 274, 285, 289, 305, 319, 425, 434, 434, 440, 442, 454, 466, 480, 480, 483, 494, 503, 507, 562, 563, 569, 588, 652, 703, 706, 724, 727], "ζ = 1/2": [62, 62, 80, 80, 84, 84, 113, 113, 135, 135, 168, 168, 273, 273, 278, 278, 289, 289, 309, 309, 430, 430, 442, 442, 443, 443, 476, 476, 489, 489, 505, 505, 547, 547, 566, 566, 610, 610, 703, 703, 727, 727]}}, "density_of_states": {"bin_width_cm-1": 40, "percent_of_modes": [0, 1, 5, 8, 6, 5, 5, 5, 7, 6, 7, 9, 8, 8, 6, 2, 4, 5, 2], "percent_imaginary": "<0.1"}, "mean_frequency_cm-1": null, "zero_point_energy_meV_per_atom": null, "vibrational_entropy_J_per_K_mol_atoms": null, "isochoric_heat_capacity_J_per_K_mol_atoms": null}, "ground_state": {"method": "r²SCAN", "program": "our DFT code", "energy_above_hull_meV_per_atom": 12, "magnetic_order": "none"}, "notes_on_the_results": {"notes": ["There are imaginary modes at 2 of the 12 wavevectors that were calculated. The lowest calculated mode is 34i cm⁻¹ at the zone-boundary point q = (1, 0, 0) ≡ (0, 1, 0). It has 100% of its kinetic energy on Ti, and moves the atoms mostly along a. Ti moves furthest. So the crystal, as calculated, would distort at 0 K, unless zero-point motion prevents it. Heat can make such a structure stable, which harmonic phonons can't show.", "The sums over the modes don't count as values, since they need every mode to be real. With every imaginary mode taken as a real one of the same size, the sums over the zone give a mean frequency of 399 cm⁻¹, a zero-point energy of 74.1 meV per atom, and at 298 K an entropy of 16.1 and a heat capacity of 18.1 J/(K·mol of atoms).", "It's calculated as a metal, without LO–TO splitting, so if the real crystal has a gap, the top of each band of modes may be too low.", "The remaining notes are on the crystal's structure and ground state.", "The ground state's bands, in r²SCAN, touch or overlap only slightly, and that functional can close a real gap."]}, "run_times": {"this_property": ["Our DFT code, r²SCAN single point, 16 runs: from 13 s (14 atoms, 768 k-points) to 3.6 min (28 atoms, 384 k-points) on 16 vCPUs, summing to 27 min.", "Our DFT code, r²SCAN single point, 132 runs: from 22 s (14 atoms, 768 k-points) to 8.8 min (56 atoms, 192 k-points) on 16 vCPUs, summing to 6.7 h.", "phonopy, phonon spectrum and thermal properties from given force constants (14 atoms): 2 s on 4 vCPUs (AMD EPYC).", "phonopy, phonon density of states from given force constants (14 atoms): 2 s on 4 vCPUs (AMD EPYC).", "phonopy, phonon dispersion from given force constants (14 atoms): 1 s on 4 vCPUs (AMD EPYC).", "Together these used 114 vCPU-hours."]}}